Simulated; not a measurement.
{"formula": "PuBr4", "space_group": "C2/m", "property": "magnetic ground state among collinear orders", "method": {"name": "r²SCAN+rVV10", "program": "dft", "known_error": "On compounds of Ce, Yb and the actinides in our tests, it told rightly whether a magnet has a net moment or is an antiferromagnet in 29 of 41, and gave moments to 30 of 43 that have no magnetic order."}, "notes": ["The moments are spins alone, and a site's is that within a sphere whose radius is about 0.4 of its atom's shortest bond.", "A label such as Br1 counts that element's sites, in the structure's order.", "The values with spin–orbit coupling rest on a further run, with no atom moved and the spins started along c. All the others leave it out. A small change in an actinide's spin doesn't show that the coupling matters little.", "A partly filled 5f shell has several states in r²SCAN, and a calculation can end in one that is up to 0.1 eV per atom above the lowest, with another gap and another ranking of the magnetic orders.", "The moments on plutonium are the spins alone, without the orbital moment, which opposes the spin and is usually as large or larger. The real moments on plutonium, and their order, may be quite different, or they may vanish.", "r²SCAN puts the filled 5f levels of plutonium too high and the empty ones too low, so the real gap may be much wider than r²SCAN's, as it was by 1.5 to 2 eV in our tests of three dioxides.", "With spin–orbit coupling a gap in r²SCAN+rVV10 is usually too narrow, so it needn't be nearer the real one than the gap without."], "caution": "Some of these results are doubtful; see the notes after them.", "values": {"magnetic_order": "ferromagnetic", "kind_of_order_is_decided_in_this_method": false, "net_moment_μB_per_formula_unit": 4.0, "magnetisation_T": 0.28, "site_moments_μB": {"Pu": 4.03, "Br1": -0.07, "Br2": -0.1, "Br3": -0.06}, "with_spin_orbit": {"sizes_of_spin_moments_μB": {"Pu": 3.83}, "net_spin_moment_μB_per_formula_unit": 3.88}, "without_it_on_the_same_k_points": {"sizes_of_spin_moments_μB": {"Pu": 4.03}, "net_spin_moment_μB_per_formula_unit": 4.0}, "list_of_orders": [{"order": "parallel spins", "energy_meV_per_magnetic_atom": 0}, {"order": "spins opposed in none of the Pu–Pu pairs at 4.55 Å, all at 4.66 Å and none at 6.80 Å", "energy_meV_per_magnetic_atom": 0.8}, {"order": "spins opposed in none of the Pu–Pu pairs at 4.55 Å, all at 4.66 Å and all at 6.80 Å", "energy_meV_per_magnetic_atom": 1.1}, {"order": "spins opposed in none of the Pu–Pu pairs at 4.55 Å, none at 4.66 Å and all at 6.80 Å", "energy_meV_per_magnetic_atom": 1.3}, {"order": "spins opposed in all of the Pu–Pu pairs at 4.55 Å, all at 4.66 Å and all at 6.80 Å", "energy_meV_per_magnetic_atom": 5.7}]}, "structure": {"cell": {"a": 11.152, "b": 8.826, "c": 6.796, "beta": 99.53}, "sites": [["Pu", "4i", 0.2027, 0, 0.4556], ["Br", "4i", 0.0602, 0, 0.7585], ["Br", "4i", 0.341, 0, 0.1748], ["Br", "8j", 0.135, 0.3009, 0.3068]], "relaxed_in": "r²SCAN+rVV10", "starting_structure": "a calculated one, made by putting other elements into a structure from the Materials Project or the Crystallography Open Database and relaxing it with the learned potential PET-OMat"}, "ground_state": {"method": "r²SCAN+rVV10", "program": "dft", "energy_above_hull_meV_per_atom": 28}, "notes_on_the_results": {"notes": ["By their coarse meshes of k-points, the list's energies can be several meV off.", "The crystal lies 28 meV per atom above another structure of this formula, one built by analogy with a form of ThBr₄, in space group C2/c.", "The magnetic order is undecided, since the lowest states are too close to rank with confidence. One of them has opposed spins and no net moment, and the values are for another.", "This is the lowest state found from 18 collinear starts. The list's distances and energies, per Pu, are from rougher runs with fewer k-points, on the structure relaxed from parallel spins. With the full k-points, and relaxed only where that promised a gain, the best other state lies 0.9 meV per Pu higher. The gap depends on the order: in r²SCAN+rVV10 and on the same k-points, another state, with opposed spins and no net moment, has a gap that is 0.22 eV wider. The list leaves out further states, from +2.2 up."]}}